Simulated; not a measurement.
{"series": "AlClI3*, on the clean faces of conductors", "what_changes": "the face", "about": "These values are gathered from the members' own records, and the series may have further members that aren't given here. A pair of members is compared in the methods that have both. The methods disagree on it if two put it in opposite orders, each by more than any stated margin, and it's otherwise too close to tell if one is within that margin. Signs are counted likewise. A percentage is null where the mean size is within the margin. Agreement between methods doesn't show that they're right.", "quantities": [{"quantity": "the energy of Al(solid) + HCl(g) + 3 HI(g) → AlClI3* + 2 H2(g), in eV", "methods_and_checks": ["Plane-wave PAW DFT. rev-vdW-DF2 made the structures and vibrations, from starts that learned potentials proposed, and r²SCAN+rVV10, optB88-vdW and RPBE are single points on those structures. optB88-vdW is close kin to rev-vdW-DF2, so their agreement shows little, and RPBE has no dispersion, so it binds large fragments too weakly. A star marks what is adsorbed. Each fragment is alone in its cell on a clean face, where a film that grows is crowded and rough. Energies are electronic, with no zero-point energy unless they say so. Against 9 binding energies of H, O and small molecules on Ru, Rh and Ir, derived from measurements, the mean absolute error was 0.33 eV (29% of the mean size) in rev-vdW-DF2, 0.49 (43%) in r²SCAN+rVV10, 0.33 (29%) in optB88-vdW and 0.29 (25%) in RPBE. In rev-vdW-DF2, all of them were too strong. RPBE's error is mostly that of NH₃ and two alkanes, which it binds too weakly or not at all. In rev-vdW-DF2, 7 differences between them of over 0.2 eV (0.61 on average) were 25% off, and 100% had the right sign. So rev-vdW-DF2 missed our pass mark (0.2 eV and 25%, with differences under 50% off and 85% right in sign). Trends between faces are barely tested. No measured case had a halogen, a precursor or a large ligand, or was on Mo or a compound. In all 26 whole reactions that were checked against tabulated enthalpies (of metal halides, carbonyls and RuO₄), all four methods put the way from the gaseous precursor to the film too far uphill, by a mean 1.6 to 1.9 eV a molecule (47% to 57% of the mean size). Their spread doesn't show this error, and how it's shared among the steps is unknown."], "members": [{"member": "Al₃Sc(111)", "note": "In DFT 5 of its 6 starts didn't stay whole, and the lowest of those became AlClI2* + I*, so this minimum may be a high and short-lived one, whose energy is no guide to how strongly the face binds it.", "rev-vdW-DF2": -6.22, "r²SCAN+rVV10": -6.42, "optB88-vdW": -6.62, "RPBE": -4.71}, {"member": "Al₃Ta(110)", "note": "It is 0.37 eV higher in rev-vdW-DF2 in the lowest pose found with no bond past the usual limit.", "rev-vdW-DF2": -6.42, "r²SCAN+rVV10": -6.58, "optB88-vdW": -6.68, "RPBE": -4.82}, {"member": "Al₃Ti(110)", "note": "It is 0.24 eV higher in rev-vdW-DF2 in the lowest pose found with no bond past the usual limit.", "rev-vdW-DF2": -5.97, "r²SCAN+rVV10": -6.06, "optB88-vdW": -6.24, "RPBE": -4.39}, {"member": "CoAl(110)", "note": "In DFT 1 of its 6 starts didn't stay whole, and the lowest of those became AlI2* + Cl* + I*, so this minimum may be a high and short-lived one, whose energy is no guide to how strongly the face binds it.", "rev-vdW-DF2": -6.77, "r²SCAN+rVV10": -7.31, "optB88-vdW": -6.95, "RPBE": -4.92}, {"member": "D0₂₃-ZrAl₃(110)", "note": "In DFT 2 of its 5 starts didn't stay whole, and the lowest of those became AlClI2* + I*, so this minimum may be a high and short-lived one, whose energy is no guide to how strongly the face binds it.", "rev-vdW-DF2": -5.99, "r²SCAN+rVV10": -6.25, "optB88-vdW": -6.39, "RPBE": -4.78}, {"member": "IrAl(110)", "note": "It is 0.86 eV higher in rev-vdW-DF2 in the lowest pose found with no bond past the usual limit. In DFT 1 of its 5 starts didn't stay whole, and the lowest of those became AlClI2* + I*, so this minimum may be a high and short-lived one, whose energy is no guide to how strongly the face binds it.", "rev-vdW-DF2": -7.26, "r²SCAN+rVV10": -7.91, "optB88-vdW": -7.39, "RPBE": -5.36}, {"member": "NiAl(100)", "note": "In DFT 3 of its 4 starts didn't stay whole, and the lowest of those became AlClI2* + I*, so this minimum may be a high and short-lived one, whose energy is no guide to how strongly the face binds it.", "rev-vdW-DF2": -7.95, "r²SCAN+rVV10": -8.28, "optB88-vdW": -8.31, "RPBE": -6.14}, {"member": "NiAl(110)", "rev-vdW-DF2": -6.29, "r²SCAN+rVV10": -6.84, "optB88-vdW": -6.47, "RPBE": -4.41}, {"member": "Ni₂Al₃(10-11)", "note": "In DFT 4 of its 5 starts didn't stay whole, and the lowest of those became AlClI2* + I*, so this minimum may be a high and short-lived one, whose energy is no guide to how strongly the face binds it.", "rev-vdW-DF2": -7.18, "r²SCAN+rVV10": -7.4, "optB88-vdW": -7.57, "RPBE": -5.59}, {"member": "RhAl(110)", "note": "In DFT 1 of its 3 starts didn't stay whole, and the lowest of those became AlCl* + 3 I*, so this minimum may be a high and short-lived one, whose energy is no guide to how strongly the face binds it.", "rev-vdW-DF2": -6.65, "r²SCAN+rVV10": -7.19, "optB88-vdW": -6.89, "RPBE": -4.88}, {"member": "γ-TiAl(110)", "note": "It is 0.14 eV higher in rev-vdW-DF2 in the lowest pose found with no bond past the usual limit.", "rev-vdW-DF2": -5.87, "r²SCAN+rVV10": -5.98, "optB88-vdW": -6.11, "RPBE": -4.02}, {"member": "η₂-CuAl(001)", "rev-vdW-DF2": -6.97, "r²SCAN+rVV10": -7.22, "optB88-vdW": -7.38, "RPBE": -5.33}, {"member": "θ-CuAl₂(001)", "note": "In DFT 3 of its 5 starts didn't stay whole, and the lowest of those became AlClI2* + I*, so this minimum may be a high and short-lived one, whose energy is no guide to how strongly the face binds it.", "rev-vdW-DF2": -6.33, "r²SCAN+rVV10": -6.51, "optB88-vdW": -6.71, "RPBE": -4.96}, {"member": "θ-CuAl₂(101)", "note": "In DFT 1 of its 6 starts didn't stay whole, and the lowest of those became AlI3* + Cl*, so this minimum may be a high and short-lived one, whose energy is no guide to how strongly the face binds it.", "rev-vdW-DF2": -5.57, "r²SCAN+rVV10": -5.78, "optB88-vdW": -5.94, "RPBE": -4.2}], "agreement": {"margin": 0.05, "all methods but RPBE": {"on_each_member's_sign": {"agree": 14, "disagree": 0}, "on_each_pair's_order": {"agree": 82, "disagree": 5, "too_close_to_tell": 4}}, "all methods": {"on_each_member's_sign": {"agree": 14, "disagree": 0}, "on_each_pair's_order": {"agree": 74, "disagree": 10, "too_close_to_tell": 7}}, "r²SCAN+rVV10 against rev-vdW-DF2": {"on_each_member's_sign": {"agree": 14, "disagree": 0}, "on_each_pair's_order": {"agree": 86, "disagree": 2, "too_close_to_tell": 3}, "mean_difference": -0.306, "mean_absolute_difference_as_percent_of_the_mean_size": 4.7, "mean_absolute_difference_in_changes_between_members_as_percent_of_their_mean_size": 27.8}, "optB88-vdW against rev-vdW-DF2": {"on_each_member's_sign": {"agree": 14, "disagree": 0}, "on_each_pair's_order": {"agree": 85, "disagree": 2, "too_close_to_tell": 4}, "mean_difference": -0.301, "mean_absolute_difference_as_percent_of_the_mean_size": 4.6, "mean_absolute_difference_in_changes_between_members_as_percent_of_their_mean_size": 15.0}, "RPBE against rev-vdW-DF2": {"on_each_member's_sign": {"agree": 14, "disagree": 0}, "on_each_pair's_order": {"agree": 77, "disagree": 7, "too_close_to_tell": 7}, "mean_difference": 1.64, "mean_absolute_difference_as_percent_of_the_mean_size": 25.1, "mean_absolute_difference_in_changes_between_members_as_percent_of_their_mean_size": 33.9}}}]}